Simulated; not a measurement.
{"series": "Ions by the loss of I from YIₙ, in the gas", "what_changes": "the number of I ligands, n", "about": "These values are gathered from the members' own records, and the series may have further members that aren't given here. A pair of members is compared in the methods that have both. The methods disagree on it if two put it in opposite orders, each by more than any stated margin, and it's otherwise too close to tell if one is within that margin. Signs are counted likewise. A percentage is null where the mean size is within the margin. Agreement between methods doesn't show that they're right.", "quantities": [{"quantity": "the threshold at 0 K of dissociative attachment, with the electron on what is lost, in eV", "methods_and_checks": ["A threshold is the least energy that an electron has to bring for the parts at rest, with no barrier or resonance calculated, and a negative one means that the step gives out energy. Single points in PySCF, in a triple-zeta basis with diffuse functions (quadruple zeta for CCSD(T)), on ωB97X-D3(BJ) structures, with a shared spin–orbit shift and, unless the value is vertical, zero-point energy. A member may never have been made. Each ion has the lowest form that any start reached. Other isomers weren't searched for, and may lie lower. Thresholds of attachment aren't checked against measurements."], "members": [{"member": "e⁻ + YI → Y + I⁻", "note": "One determinant may give only part of the spin–orbit lowering of the free Y, so thresholds that produce it may be too high.", "ωB97M-V": 0.62, "PBE0-D3(BJ)": 0.63, "r²SCAN-D4": 0.41, "B2GP-PLYP-D3(BJ)": 0.95, "CCSD(T)": 0.73}, {"member": "e⁻ + YI2 → YI + I⁻", "ωB97M-V": 0.51, "PBE0-D3(BJ)": 0.82, "r²SCAN-D4": 1.0, "B2GP-PLYP-D3(BJ)": 0.8, "CCSD(T)": 0.49}, {"member": "e⁻ + YI3 → YI2 + I⁻", "ωB97M-V": 0.9, "PBE0-D3(BJ)": 0.91, "r²SCAN-D4": 0.93, "B2GP-PLYP-D3(BJ)": 0.93, "CCSD(T)": 0.92}], "agreement": {"margin": 0.05, "all methods": {"on_each_member's_sign": {"agree": 3, "disagree": 0}, "on_each_pair's_order": {"agree": 0, "disagree": 2, "too_close_to_tell": 1}}, "PBE0-D3(BJ) against ωB97M-V": {"on_each_member's_sign": {"agree": 3, "disagree": 0}, "on_each_pair's_order": {"agree": 2, "disagree": 1}, "mean_difference": 0.11, "mean_absolute_difference_as_percent_of_the_mean_size": 16.3, "mean_absolute_difference_in_changes_between_members_as_percent_of_their_mean_size": 76.9}, "r²SCAN-D4 against ωB97M-V": {"on_each_member's_sign": {"agree": 3, "disagree": 0}, "on_each_pair's_order": {"agree": 1, "disagree": 2}, "mean_difference": 0.103, "mean_absolute_difference_as_percent_of_the_mean_size": 36.0, "mean_absolute_difference_in_changes_between_members_as_percent_of_their_mean_size": 179.5}, "B2GP-PLYP-D3(BJ) against ωB97M-V": {"on_each_member's_sign": {"agree": 3, "disagree": 0}, "on_each_pair's_order": {"agree": 2, "disagree": 0, "too_close_to_tell": 1}, "mean_difference": 0.217, "mean_absolute_difference_as_percent_of_the_mean_size": 32.0, "mean_absolute_difference_in_changes_between_members_as_percent_of_their_mean_size": 76.9}, "CCSD(T) against ωB97M-V": {"on_each_member's_sign": {"agree": 3, "disagree": 0}, "on_each_pair's_order": {"agree": 3, "disagree": 0}, "mean_difference": 0.0367, "mean_absolute_difference_as_percent_of_the_mean_size": 7.4, "mean_absolute_difference_in_changes_between_members_as_percent_of_their_mean_size": 33.3}}}, {"quantity": "the threshold at 0 K of dissociative ionisation, in eV", "methods_and_checks": ["A threshold is the least energy that an electron has to bring for the parts at rest, with no barrier or resonance calculated, and a negative one means that the step gives out energy. Single points in PySCF, in a triple-zeta basis with diffuse functions (quadruple zeta for CCSD(T)), on ωB97X-D3(BJ) structures, with a shared spin–orbit shift and, unless the value is vertical, zero-point energy. A member may never have been made. Each ion has the lowest form that any start reached. Other isomers weren't searched for, and may lie lower. The check that follows covers only the members that are marked as within it. On 16 measured thresholds of dissociative ionisation (of halomethanes, three hydrides and three carbonyls), ωB97M-V is off by a mean of 0.25 eV (2.1%), which passes the limit of 3% that was set beforehand, as do its trends."], "members": [{"member": "e⁻ + YI → Y⁺ + I + 2 e⁻", "note": "The methods disagree on the spin of Y⁺: the triplet is lower in PBE0-D3(BJ) and r²SCAN-D4, by up to 0.10 eV. The relaxed Y⁺ is taken as the singlet in every method. The spin–orbit shift, which is only rough for a transition metal's ions, is 0.30 eV for this value. Its own record has more doubts.", "ωB97M-V": 9.72, "PBE0-D3(BJ)": 9.85, "r²SCAN-D4": 9.57, "B2GP-PLYP-D3(BJ)": 9.99, "CCSD(T)": 9.78}, {"member": "e⁻ + YI2 → YI⁺ + I + 2 e⁻", "ωB97M-V": 9.91, "PBE0-D3(BJ)": 10.0, "r²SCAN-D4": 9.99, "B2GP-PLYP-D3(BJ)": 10.07, "CCSD(T)": 9.95}, {"member": "e⁻ + YI3 → YI2⁺ + I + 2 e⁻", "ωB97M-V": 10.32, "PBE0-D3(BJ)": 10.29, "r²SCAN-D4": 10.3, "B2GP-PLYP-D3(BJ)": 10.29, "CCSD(T)": 10.37}], "agreement": {"margin": 0.05, "all methods": {"on_each_member's_sign": {"agree": 3, "disagree": 0}, "on_each_pair's_order": {"agree": 3, "disagree": 0}}, "PBE0-D3(BJ) against ωB97M-V": {"on_each_member's_sign": {"agree": 3, "disagree": 0}, "on_each_pair's_order": {"agree": 3, "disagree": 0}, "mean_difference": 0.0633, "mean_absolute_difference_as_percent_of_the_mean_size": 0.8, "mean_absolute_difference_in_changes_between_members_as_percent_of_their_mean_size": 26.7}, "r²SCAN-D4 against ωB97M-V": {"on_each_member's_sign": {"agree": 3, "disagree": 0}, "on_each_pair's_order": {"agree": 3, "disagree": 0}, "mean_difference": -0.03, "mean_absolute_difference_as_percent_of_the_mean_size": 0.8, "mean_absolute_difference_in_changes_between_members_as_percent_of_their_mean_size": 38.3}, "B2GP-PLYP-D3(BJ) against ωB97M-V": {"on_each_member's_sign": {"agree": 3, "disagree": 0}, "on_each_pair's_order": {"agree": 3, "disagree": 0}, "mean_difference": 0.133, "mean_absolute_difference_as_percent_of_the_mean_size": 1.5, "mean_absolute_difference_in_changes_between_members_as_percent_of_their_mean_size": 50.0}, "CCSD(T) against ωB97M-V": {"on_each_member's_sign": {"agree": 3, "disagree": 0}, "on_each_pair's_order": {"agree": 3, "disagree": 0}, "mean_difference": 0.05, "mean_absolute_difference_as_percent_of_the_mean_size": 0.5, "mean_absolute_difference_in_changes_between_members_as_percent_of_their_mean_size": 3.3}}}, {"quantity": "the threshold at 0 K of dissociative attachment, with the electron on what remains, in eV", "methods_and_checks": ["A threshold is the least energy that an electron has to bring for the parts at rest, with no barrier or resonance calculated, and a negative one means that the step gives out energy. Single points in PySCF, in a triple-zeta basis with diffuse functions (quadruple zeta for CCSD(T)), on ωB97X-D3(BJ) structures, with a shared spin–orbit shift and, unless the value is vertical, zero-point energy. A member may never have been made. Each ion has the lowest form that any start reached. Other isomers weren't searched for, and may lie lower. Thresholds of attachment aren't checked against measurements."], "members": [{"member": "e⁻ + YI2 → YI⁻ + I", "note": "The spin–orbit shift, which is only rough for a transition metal's ions, is 0.33 eV for this value. In the reference determinant of B2GP-PLYP-D3(BJ), YI⁻ is a mixture of spins (⟨S²⟩ is 0.93, against 0.75 for a pure doublet), which makes B2GP-PLYP-D3(BJ) less sure.", "ωB97M-V": 2.67, "PBE0-D3(BJ)": 2.8, "r²SCAN-D4": 2.75, "B2GP-PLYP-D3(BJ)": 3.0, "CCSD(T)": 2.61}, {"member": "e⁻ + YI3 → YI2⁻ + I", "ωB97M-V": 1.99, "PBE0-D3(BJ)": 2.3, "r²SCAN-D4": 2.52, "B2GP-PLYP-D3(BJ)": 2.13, "CCSD(T)": 2.01}], "agreement": {"margin": 0.05, "all methods": {"on_each_member's_sign": {"agree": 2, "disagree": 0}, "on_each_pair's_order": {"agree": 1, "disagree": 0}}, "PBE0-D3(BJ) against ωB97M-V": {"on_each_member's_sign": {"agree": 2, "disagree": 0}, "on_each_pair's_order": {"agree": 1, "disagree": 0}, "mean_difference": 0.22, "mean_absolute_difference_as_percent_of_the_mean_size": 9.4, "mean_absolute_difference_in_changes_between_members_as_percent_of_their_mean_size": 26.5}, "r²SCAN-D4 against ωB97M-V": {"on_each_member's_sign": {"agree": 2, "disagree": 0}, "on_each_pair's_order": {"agree": 1, "disagree": 0}, "mean_difference": 0.305, "mean_absolute_difference_as_percent_of_the_mean_size": 13.1, "mean_absolute_difference_in_changes_between_members_as_percent_of_their_mean_size": 66.2}, "B2GP-PLYP-D3(BJ) against ωB97M-V": {"on_each_member's_sign": {"agree": 2, "disagree": 0}, "on_each_pair's_order": {"agree": 1, "disagree": 0}, "mean_difference": 0.235, "mean_absolute_difference_as_percent_of_the_mean_size": 10.1, "mean_absolute_difference_in_changes_between_members_as_percent_of_their_mean_size": 27.9}, "CCSD(T) against ωB97M-V": {"on_each_member's_sign": {"agree": 2, "disagree": 0}, "on_each_pair's_order": {"agree": 1, "disagree": 0}, "mean_difference": -0.02, "mean_absolute_difference_as_percent_of_the_mean_size": 1.7, "mean_absolute_difference_in_changes_between_members_as_percent_of_their_mean_size": 11.8}}}]}